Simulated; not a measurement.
{"formula": "K3Li2PtF9", "space_group": "P-3m1", "property": "effective masses", "method": {"name": "r²SCAN without spin–orbit coupling or phonons, as the bare bands' conductivity masses, averaged over each edge's carriers at 300 K", "program": "The DFT code and BoltzTraP2 26.3.1"}, "notes": ["A carrier's mass is the harmonic mean over directions.", "The distance to the next band is the least at one k-point, among the states within 0.1 eV of the edge.", "Spin–orbit coupling on its heavy atoms can change the masses markedly.", "Values are capped at 50 mₑ. A heavier mass is only rough, and the interpolation's noise can make it far too light.", "The remaining notes are on the crystal's structure and ground state.", "In our tests on compounds of Rh, Ir, Pd, Pt or Au with oxygen or a halogen, the gap in r²SCAN was typically 30 to 50% narrower than HSE06's, which may itself be too wide.", "With spin–orbit coupling a gap in r²SCAN is usually too narrow, so it needn't be nearer the real one than the gap without."], "caution": "Some of these results are doubtful; see the notes after them.", "values": {"electron_mass_mₑ": 4.0, "electron_masses_by_direction_mₑ": {"in the ab plane": 2.9, "along c": 21}, "electron_density_of_states_mass_mₑ": 8.1, "effective_density_of_conduction_states_at_300_K_per_cm3": 5.8e+20, "conduction_bottom_at": "L", "distance_to_the_next_conduction_band_eV": 0.12, "hole_mass_mₑ": 12, "hole_masses_by_direction_mₑ": {"in the ab plane": 8.4, "along c": "over 50"}, "hole_density_of_states_mass_mₑ": 24, "effective_density_of_valence_states_at_300_K_per_cm3": 3e+21, "valence_top_at": "A", "distance_to_the_next_valence_band_eV": 0.0}, "structure": {"cell": {"a": 5.712, "c": 7.211}, "sites": [["K", "1a", 0, 0, 0], ["K", "2d", "1/3", "2/3", 0.2963], ["Li", "2d", "1/3", "2/3", 0.8898], ["Pt", "1b", 0, 0, 0.5], ["F", "3e", 0.5, 0, 0], ["F", "6i", 0.1608, 0.8392, 0.6549]], "relaxed_in": "r²SCAN", "starting_structure": "a calculated one from the Alexandria database"}, "ground_state": {"method": "r²SCAN", "program": "dft", "energy_above_hull_meV_per_atom": 22, "magnetic_order": "none"}, "notes_on_the_results": {"notes": ["Holes, whose edge lies at A: 8.38 mₑ in the ab plane and 91 along c, with a harmonic mean of 12.0. Their density-of-states mass, with all bands and valleys, is 24.5 mₑ. At the edge's own wavevector, the next band lies 0.04 eV lower. Among the states within 0.1 eV of the edge, that vertical distance falls to zero.", "With spin–orbit coupling the valence top is at K, so the holes' masses may differ from these."], "on_the_method": {"known_error": "We have no test on bands as narrow as its electrons' and holes', whose masses depend strongly on the functional, and whose real carriers often hop as small polarons."}}, "run_times": {"this_property": ["r²SCAN single point with band energies, 2 runs (15 atoms, 4×4×4 k-mesh): 8 s (bands at 38 k-points) and 9 s (bands at 1 k-point) on 4 vCPUs.", "r²SCAN single point with band energies, 4 runs (15 atoms, 4×4×4 k-mesh): from 8 s (bands at 229 k-points) to 24 s (bands at 320 k-points) on 16 vCPUs (Intel Xeon), summing to 57 s.", "BoltzTraP2, band interpolation and Boltzmann transport (15 atoms, 8 bands, 492 irreducible k-points): 8 s on 4 vCPUs (AMD EPYC).", "Together these used 17 vCPU-minutes."]}}